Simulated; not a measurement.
{"formula": "La3Mg5", "space_group": "Cmmm", "property": "relaxed structure and formation energy", "method": {"name": "r²SCAN", "program": "dft", "known_error": "On alloys and other crystals with few anions or none in our tests, it missed measured formation enthalpies by 0.05 eV per atom and volumes by 1.5% on average. Its competing phases and elements may have used any of our builds. Put on one zero, their energies agreed within 0.13 meV per atom in nine of ten, but about one magnetic run in fifty ended in another state."}, "notes": ["A learned potential took the relaxation's first steps, and DFT finished it. No distortion of lower symmetry was looked for, except any that an order of spins or orbitals brings, so the crystal may be unstable against one.", "The hull is built from a list of measured and predicted phases of these elements, in the same method. Most of those were relaxed by a learned potential and then loosely by DFT, which in a few left the potential's cell as it was.", "The states at the Fermi level are averaged over about 0.1 eV.", "A label such as La1 counts that element's sites, in the structure's order.", "The formation energy is relative to double hcp La and hcp Mg.", "Our list of phases has no other structure of this formula, so none was compared."], "values": {"formation_energy_eV_per_atom": -0.078, "energy_above_hull_meV_per_atom": 66, "cohesive_energy_eV_per_atom": 2.62, "band_gap_eV": 0.0, "states_at_fermi_level_per_eV_per_atom": 0.81, "unenhanced_sommerfeld_coefficient_mJ_per_K2_per_mol_of_atoms": 1.91, "density_g_per_cm3": 3.76, "volume_Å3_per_atom": 29.69, "magnetic_order": "none", "dimensions_of_bonding": 3, "is_polar": false, "nearest_neighbours_Å": {"La–Mg": 3.24, "Mg–Mg": 3.31}, "neighbours": {"La1": "8 Mg (4 at 3.39 and 4 at 3.41 Å) and 4 La at 3.97 Å", "La2": "10 Mg at 3.24 to 3.74 Å and 4 La (2 at 3.97 and 2 at 4.01 Å)", "Mg1": "8 Mg (4 at 3.31 and 4 at 3.41 Å) and 4 La at 3.74 Å", "Mg2": "6 La (4 at 3.35 and 2 at 3.41 Å) and 2 Mg at 3.41 Å", "Mg3": "6 La (2 at 3.24, 2 at 3.39 and 2 at 3.58 Å) and 2 Mg at 3.31 Å"}, "lowest_mixture_of_other_formulas": [{"formula": "LaMg2", "space_group": "Fd-3m", "share_of_atoms": 0.75, "formation_energy_eV_per_atom": -0.15, "structure_is_from": "the Materials Project"}, {"formula": "LaMg", "space_group": "Pm-3m", "share_of_atoms": 0.25, "formation_energy_eV_per_atom": -0.125, "structure_is_from": "the Materials Project"}], "energy_above_that_mixture_meV_per_atom": 66}, "structure": {"cell": {"a": 7.998, "b": 11.059, "c": 5.371}, "sites": [["La", "2a", 0, 0, 0], ["La", "4j", 0, 0.2646, 0.5], ["Mg", "2b", 0.5, 0, 0], ["Mg", "4e", 0.25, 0.25, 0], ["Mg", "4h", 0.2585, 0, 0.5]], "relaxed_in": "r²SCAN", "before_relaxation": {"source": "a calculated one from the Alexandria database", "space_group": "Cmmm", "cell": {"a": 8.032, "b": 10.974, "c": 5.351}, "sites": [["La", "2a", 0, 0, 0], ["La", "4j", 0, 0.264, 0.5], ["Mg", "2b", 0.5, 0, 0], ["Mg", "4e", 0.25, 0.25, 0], ["Mg", "4h", 0.2567, 0, 0.5]]}}, "notes_on_the_results": {"notes": ["The relaxed crystal is itself among the listed phases, one from Alexandria.", "No lower state came from starting with parallel or opposed spins."]}, "run_times": {"relaxation_and_ground_state": ["The learned potential PET-MAD, first guess at the structure, which DFT may not use (8 atoms): 11 s on 4 vCPUs (AMD EPYC).", "r²SCAN single point, 10 runs (8 atoms): from 10 s (160 k-points, light settings) to 38 s (175 k-points, spin-polarised, light settings) on 4 vCPUs (AMD EPYC), summing to 3.4 min.", "r²SCAN single point, 3 runs (16 atoms, spin-polarised, light settings): from 11 s (80 k-points) to 15 s (96 k-points) on 16 vCPUs (AMD EPYC), summing to 38 s.", "r²SCAN relaxation (8 atoms, 192 k-points, 6 steps): 12 s on 16 vCPUs (AMD EPYC).", "r²SCAN single point with band energies (8 atoms, 192 k-points, bands at 166 k-points): 11 s on 16 vCPUs (AMD EPYC).", "Together these used 31 vCPU-minutes."]}}